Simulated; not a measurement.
{"series": "On MgCl₂(10-14), one Mg atom takes one NMe₂ after another", "what_changes": "their number", "about": "These values are gathered from the members' own records, and the series may have further members that aren't given here. A pair of members is compared in the methods that have both. The methods disagree on it if two put it in opposite orders, each by more than any stated margin, and it's otherwise too close to tell if one is within that margin. Signs are counted likewise. A percentage is null where the mean size is within the margin. Agreement between methods doesn't show that they're right.", "quantities": [{"quantity": "the energy to take up the last ligand from its acid, in eV", "methods_and_checks": ["A model of a step in thermal atomic layer etching. Materials and reagents are varied systematically, so this pair needn't be a known or workable etch. Each value is the energy of its equation's right side less the left, so a large positive one is a very unfavourable step. What isn't in square brackets is a gas. Each gas is the one written molecule, though some would condense or form dimers, as those of Al and Ga do strongly. Plane-wave PAW DFT, with no zero-point terms. Learned potentials proposed the structures, r²SCAN+rVV10 converged them, and any other method is a single point on those. RPBE has no dispersion term, so can put a state that dispersion binds, as it does a large adsorbed molecule, far too high. This sort missed our check against the temperatures at which chlorosilanes and TiCl₄ begin to etch fluoride powders, which tests only an order. Over 17 cases, the energy of an atom's whole removal from one flat face in r²SCAN+rVV10 put 28 of 38 like pairs (74%) in the measured order, where the mark was 75% and chance gives 50%. Those cases rest on seven slabs, and no other ligand or sort of surface was tested. With two or more ligands on the atom, one search alone can miss a far lower form. "], "members": [{"member": "1", "note": "[surface] + HNMe₂ → [Mg with 1 NMe₂] + HCl. NMe₂ is dimethylamide.", "r²SCAN+rVV10": 1.15, "HSE06-D3(BJ)": 1.14, "rev-vdW-DF2": 1.04, "RPBE": 1.37, "ωB97M-V": 1.09}, {"member": "2", "note": "[Mg with 1 NMe₂] + HNMe₂ → [Mg with 2 NMe₂] + HCl. NMe₂ is dimethylamide.", "r²SCAN+rVV10": 1.33, "HSE06-D3(BJ)": 1.31, "rev-vdW-DF2": 1.21, "RPBE": 1.6, "ωB97M-V": 1.26}], "agreement": {"margin": 0.03, "all methods but RPBE": {"on_each_member's_sign": {"agree": 2, "disagree": 0}, "on_each_pair's_order": {"agree": 1, "disagree": 0}}, "all methods": {"on_each_member's_sign": {"agree": 2, "disagree": 0}, "on_each_pair's_order": {"agree": 1, "disagree": 0}}, "HSE06-D3(BJ) against r²SCAN+rVV10": {"on_each_member's_sign": {"agree": 2, "disagree": 0}, "on_each_pair's_order": {"agree": 1, "disagree": 0}, "mean_difference": -0.015, "mean_absolute_difference_as_percent_of_the_mean_size": 1.2, "mean_absolute_difference_in_changes_between_members_as_percent_of_their_mean_size": 5.6}, "rev-vdW-DF2 against r²SCAN+rVV10": {"on_each_member's_sign": {"agree": 2, "disagree": 0}, "on_each_pair's_order": {"agree": 1, "disagree": 0}, "mean_difference": -0.115, "mean_absolute_difference_as_percent_of_the_mean_size": 9.3, "mean_absolute_difference_in_changes_between_members_as_percent_of_their_mean_size": 5.6}, "ωB97M-V against r²SCAN+rVV10": {"on_each_member's_sign": {"agree": 2, "disagree": 0}, "on_each_pair's_order": {"agree": 1, "disagree": 0}, "mean_difference": -0.065, "mean_absolute_difference_as_percent_of_the_mean_size": 5.2, "mean_absolute_difference_in_changes_between_members_as_percent_of_their_mean_size": 5.6}, "RPBE against r²SCAN+rVV10": {"on_each_member's_sign": {"agree": 2, "disagree": 0}, "on_each_pair's_order": {"agree": 1, "disagree": 0}, "mean_difference": 0.245, "mean_absolute_difference_as_percent_of_the_mean_size": 19.8, "mean_absolute_difference_in_changes_between_members_as_percent_of_their_mean_size": 27.8}}}, {"quantity": "the energy for the atom to leave with its ligands, in eV", "methods_and_checks": ["A model of a step in thermal atomic layer etching. Materials and reagents are varied systematically, so this pair needn't be a known or workable etch. Each value is the energy of its equation's right side less the left, so a large positive one is a very unfavourable step. What isn't in square brackets is a gas. Each gas is the one written molecule, though some would condense or form dimers, as those of Al and Ga do strongly. Plane-wave PAW DFT, with no zero-point terms. Learned potentials proposed the structures, r²SCAN+rVV10 converged them, and any other method is a single point on those. RPBE has no dispersion term, so can put a state that dispersion binds, as it does a large adsorbed molecule, far too high. This sort missed our check against the temperatures at which chlorosilanes and TiCl₄ begin to etch fluoride powders, which tests only an order. Over 17 cases, the energy of an atom's whole removal from one flat face in r²SCAN+rVV10 put 28 of 38 like pairs (74%) in the measured order, where the mark was 75% and chance gives 50%. Those cases rest on seven slabs, and no other ligand or sort of surface was tested. With two or more ligands on the atom, one search alone can miss a far lower form. "], "members": [{"member": "1", "note": "[Mg with 1 NMe₂] → [vacancy] + MgCl(NMe₂).", "r²SCAN+rVV10": 3.88, "HSE06-D3(BJ)": 3.96, "rev-vdW-DF2": 3.55, "RPBE": 2.2, "ωB97M-V": 3.92}, {"member": "2", "note": "[Mg with 2 NMe₂] → [vacancy] + Mg(NMe₂)₂.", "r²SCAN+rVV10": 4.24, "HSE06-D3(BJ)": 4.33, "rev-vdW-DF2": 3.91, "RPBE": 2.25, "ωB97M-V": 4.34}], "agreement": {"margin": 0.03, "all methods but RPBE": {"on_each_member's_sign": {"agree": 2, "disagree": 0}, "on_each_pair's_order": {"agree": 1, "disagree": 0}}, "all methods": {"on_each_member's_sign": {"agree": 2, "disagree": 0}, "on_each_pair's_order": {"agree": 1, "disagree": 0}}, "HSE06-D3(BJ) against r²SCAN+rVV10": {"on_each_member's_sign": {"agree": 2, "disagree": 0}, "on_each_pair's_order": {"agree": 1, "disagree": 0}, "mean_difference": 0.085, "mean_absolute_difference_as_percent_of_the_mean_size": 2.1, "mean_absolute_difference_in_changes_between_members_as_percent_of_their_mean_size": 2.8}, "rev-vdW-DF2 against r²SCAN+rVV10": {"on_each_member's_sign": {"agree": 2, "disagree": 0}, "on_each_pair's_order": {"agree": 1, "disagree": 0}, "mean_difference": -0.33, "mean_absolute_difference_as_percent_of_the_mean_size": 8.1, "mean_absolute_difference_in_changes_between_members_as_percent_of_their_mean_size": 0.0}, "ωB97M-V against r²SCAN+rVV10": {"on_each_member's_sign": {"agree": 2, "disagree": 0}, "on_each_pair's_order": {"agree": 1, "disagree": 0}, "mean_difference": 0.07, "mean_absolute_difference_as_percent_of_the_mean_size": 1.7, "mean_absolute_difference_in_changes_between_members_as_percent_of_their_mean_size": 16.7}, "RPBE against r²SCAN+rVV10": {"on_each_member's_sign": {"agree": 2, "disagree": 0}, "on_each_pair's_order": {"agree": 1, "disagree": 0}, "mean_difference": -1.83, "mean_absolute_difference_as_percent_of_the_mean_size": 45.2, "mean_absolute_difference_in_changes_between_members_as_percent_of_their_mean_size": 86.1}}}, {"quantity": "the energy of the whole removal from this site, in eV", "methods_and_checks": ["A model of a step in thermal atomic layer etching. Materials and reagents are varied systematically, so this pair needn't be a known or workable etch. Each value is the energy of its equation's right side less the left, so a large positive one is a very unfavourable step. What isn't in square brackets is a gas. Each gas is the one written molecule, though some would condense or form dimers, as those of Al and Ga do strongly. Plane-wave PAW DFT, with no zero-point terms. Learned potentials proposed the structures, r²SCAN+rVV10 converged them, and any other method is a single point on those. RPBE has no dispersion term, so can put a state that dispersion binds, as it does a large adsorbed molecule, far too high. This sort missed our check against the temperatures at which chlorosilanes and TiCl₄ begin to etch fluoride powders, which tests only an order. Over 17 cases, the energy of an atom's whole removal from one flat face in r²SCAN+rVV10 put 28 of 38 like pairs (74%) in the measured order, where the mark was 75% and chance gives 50%. Those cases rest on seven slabs, and no other ligand or sort of surface was tested. With two or more ligands on the atom, one search alone can miss a far lower form. "], "members": [{"member": "1", "note": "[surface] + HNMe₂ → [vacancy] + MgCl(NMe₂) + HCl.", "r²SCAN+rVV10": 5.03, "HSE06-D3(BJ)": 5.1, "rev-vdW-DF2": 4.58, "RPBE": 3.57, "ωB97M-V": 5.01}, {"member": "2", "note": "[surface] + 2 HNMe₂ → [vacancy] + Mg(NMe₂)₂ + 2 HCl.", "r²SCAN+rVV10": 6.72, "HSE06-D3(BJ)": 6.78, "rev-vdW-DF2": 6.15, "RPBE": 5.21, "ωB97M-V": 6.69}], "agreement": {"margin": 0.03, "all methods but RPBE": {"on_each_member's_sign": {"agree": 2, "disagree": 0}, "on_each_pair's_order": {"agree": 1, "disagree": 0}}, "all methods": {"on_each_member's_sign": {"agree": 2, "disagree": 0}, "on_each_pair's_order": {"agree": 1, "disagree": 0}}, "HSE06-D3(BJ) against r²SCAN+rVV10": {"on_each_member's_sign": {"agree": 2, "disagree": 0}, "on_each_pair's_order": {"agree": 1, "disagree": 0}, "mean_difference": 0.065, "mean_absolute_difference_as_percent_of_the_mean_size": 1.1, "mean_absolute_difference_in_changes_between_members_as_percent_of_their_mean_size": 0.6}, "rev-vdW-DF2 against r²SCAN+rVV10": {"on_each_member's_sign": {"agree": 2, "disagree": 0}, "on_each_pair's_order": {"agree": 1, "disagree": 0}, "mean_difference": -0.51, "mean_absolute_difference_as_percent_of_the_mean_size": 8.7, "mean_absolute_difference_in_changes_between_members_as_percent_of_their_mean_size": 7.1}, "ωB97M-V against r²SCAN+rVV10": {"on_each_member's_sign": {"agree": 2, "disagree": 0}, "on_each_pair's_order": {"agree": 1, "disagree": 0}, "mean_difference": -0.025, "mean_absolute_difference_as_percent_of_the_mean_size": 0.4, "mean_absolute_difference_in_changes_between_members_as_percent_of_their_mean_size": 0.6}, "RPBE against r²SCAN+rVV10": {"on_each_member's_sign": {"agree": 2, "disagree": 0}, "on_each_pair's_order": {"agree": 1, "disagree": 0}, "mean_difference": -1.49, "mean_absolute_difference_as_percent_of_the_mean_size": 25.3, "mean_absolute_difference_in_changes_between_members_as_percent_of_their_mean_size": 3.0}}}, {"quantity": "the energy of the whole removal from the bulk crystal, in eV", "methods_and_checks": ["A model of a step in thermal atomic layer etching. Materials and reagents are varied systematically, so this pair needn't be a known or workable etch. Each value is the energy of its equation's right side less the left, so a large positive one is a very unfavourable step. What isn't in square brackets is a gas. Each gas is the one written molecule, though some would condense or form dimers, as those of Al and Ga do strongly. Plane-wave PAW DFT, with no zero-point terms. Learned potentials proposed the structures, r²SCAN+rVV10 converged them, and any other method is a single point on those. RPBE has no dispersion term, so can put a state that dispersion binds, as it does a large adsorbed molecule, far too high. This sort missed our check against the temperatures at which chlorosilanes and TiCl₄ begin to etch fluoride powders, which tests only an order. Over 17 cases, the energy of an atom's whole removal from one flat face in r²SCAN+rVV10 put 28 of 38 like pairs (74%) in the measured order, where the mark was 75% and chance gives 50%. Those cases rest on seven slabs, and no other ligand or sort of surface was tested. With two or more ligands on the atom, one search alone can miss a far lower form. "], "members": [{"member": "1", "note": "[Mg's share of the crystal] + HNMe₂ → MgCl(NMe₂) + HCl.", "r²SCAN+rVV10": 4.35, "HSE06-D3(BJ)": 4.41, "rev-vdW-DF2": 3.93, "RPBE": 3.11, "ωB97M-V": 4.32}, {"member": "2", "note": "[Mg's share of the crystal] + 2 HNMe₂ → Mg(NMe₂)₂ + 2 HCl.", "r²SCAN+rVV10": 6.04, "HSE06-D3(BJ)": 6.09, "rev-vdW-DF2": 5.5, "RPBE": 4.75, "ωB97M-V": 6.0}], "agreement": {"margin": 0.03, "all methods but RPBE": {"on_each_member's_sign": {"agree": 2, "disagree": 0}, "on_each_pair's_order": {"agree": 1, "disagree": 0}}, "all methods": {"on_each_member's_sign": {"agree": 2, "disagree": 0}, "on_each_pair's_order": {"agree": 1, "disagree": 0}}, "HSE06-D3(BJ) against r²SCAN+rVV10": {"on_each_member's_sign": {"agree": 2, "disagree": 0}, "on_each_pair's_order": {"agree": 1, "disagree": 0}, "mean_difference": 0.055, "mean_absolute_difference_as_percent_of_the_mean_size": 1.1, "mean_absolute_difference_in_changes_between_members_as_percent_of_their_mean_size": 0.6}, "rev-vdW-DF2 against r²SCAN+rVV10": {"on_each_member's_sign": {"agree": 2, "disagree": 0}, "on_each_pair's_order": {"agree": 1, "disagree": 0}, "mean_difference": -0.48, "mean_absolute_difference_as_percent_of_the_mean_size": 9.2, "mean_absolute_difference_in_changes_between_members_as_percent_of_their_mean_size": 7.1}, "ωB97M-V against r²SCAN+rVV10": {"on_each_member's_sign": {"agree": 2, "disagree": 0}, "on_each_pair's_order": {"agree": 1, "disagree": 0}, "mean_difference": -0.035, "mean_absolute_difference_as_percent_of_the_mean_size": 0.7, "mean_absolute_difference_in_changes_between_members_as_percent_of_their_mean_size": 0.6}, "RPBE against r²SCAN+rVV10": {"on_each_member's_sign": {"agree": 2, "disagree": 0}, "on_each_pair's_order": {"agree": 1, "disagree": 0}, "mean_difference": -1.26, "mean_absolute_difference_as_percent_of_the_mean_size": 24.4, "mean_absolute_difference_in_changes_between_members_as_percent_of_their_mean_size": 3.0}}}]}